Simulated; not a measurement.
{"step": "SiHCH3* → SiCH3* + H*", "face": "CoSi(100)", "about": "Part of a network of reactions for the thermal atomic layer deposition of CoSi on itself. The slab was cut from the crystal at rev-vdW-DF2's lattice (a = 4.419 Å), and is 7.5 Å thick, with its lowest 50% of atoms held and Co and Si outermost. In rev-vdW-DF2 it had the lowest surface energy, by only 1 to 3%, of 29 endings of 6 low-index faces that aren't polar, each in its smallest cell, at chemical potentials midway between those of the film's equilibria with its two neighbouring solids. In rev-vdW-DF2's tests of this slab with Cl, CO and an adatom, a finer k-mesh than the energies' moved an energy of adsorption by up to 0.008 eV (0.5%), a wider cell (where the site was the same) by 0.005 eV (0.3%), and more held layers by 0.01 eV (0.7%), where the percentages are of those energies' mean size. The clean slab has no moment in rev-vdW-DF2, but r²SCAN+rVV10 has a magnetic state that is 20 meV an atom lower, which isn't used.", "method": "Plane-wave PAW DFT in our DFT code. rev-vdW-DF2 made the structures and vibrations, from starts that learned potentials proposed, and r²SCAN+rVV10, optB88-vdW and RPBE are single points on those structures. optB88-vdW is close kin to rev-vdW-DF2, so their agreement shows little, and RPBE has no dispersion, so it binds large fragments too weakly. A star marks what is adsorbed. Each fragment is alone in its cell on a clean face, where a film that grows is crowded and rough. Energies are electronic, with no zero-point energy unless they say so. The slab is Co48Si48, with its lowest 48 atoms held, in a cell of 1.17 nm² by 25 Å, with a dipole correction. Its k-mesh is 2×2 shifted for structures and 3×3 for energies, which are extrapolated from a Gaussian smearing of 0.2 eV. Each energy had a search for lower electronic states. rev-vdW-DF2's also tested for a magnet, and the other methods have spin only where it found one. Wavenumbers are with the slab held still, so by the reduced mass the stretch of a bond to one of its atoms is too low, by up to about half where that atom is much the lighter. Reactants and products are each at their lowest found, and apart, from runs that aren't among those timed here. Atoms count as bonded within 1.22 times the sum of their covalent radii plus 0.1 Å, and hollows of different stacking aren't told apart.", "search": "The learned potential PET-MAD began 18 scans and 40 guesses with the bonds half made, and refined the lowest, which it also tried at 24 other places. Another learned potential climbed from 32 copies of the lowest tops. DFT tried 1 of the lowest paths, and a lower one may exist. Moves between sites and conformers are taken to be faster than the step. One calculator jumped between all these structures, which is the likely cause of any warning on its trajectory's energy.", "known_errors": ["Against 15 barriers of small molecules on Ru, Rh, Ir and NiAl, derived from measurements (three are those of functionals that match molecular beams, one of them RPBE), the mean absolute error was 0.41 eV (46% of the mean size) in rev-vdW-DF2, 0.50 (55%) in r²SCAN+rVV10, 0.35 (39%) in optB88-vdW and 0.16 (18%) in RPBE. On average rev-vdW-DF2 put the 7 from the gas 0.56 eV (77%) too low, the 5 splittings on the surface 0.29 eV (31%) too low and the 3 recombinations 0.28 eV (22%) too high. In rev-vdW-DF2, 29 differences between them of over 0.2 eV (0.87 on average) were 58% off, and 86% had the right sign. So rev-vdW-DF2 missed our pass mark (0.2 eV and 25%, with differences under 50% off and 85% right in sign). RPBE met it. Trends between faces are barely tested. No measured case had a halogen, a precursor or a large ligand, or was on Mo or a silicide.", "A random 162 steps were searched again on PET-MAD alone, about three times as hard and from another seed. In rev-vdW-DF2 its top was over 0.1 eV lower (about 14% of a typical barrier) in 24, and that much higher in 11. Only 10 of the lower ones were converged saddles that lead to the products, and those were at most 0.5 eV lower.", "As a test of the program alone, VASP made r²SCAN+rVV10 single points on the same structures for 1099 steps of smaller fragments without spin. Its barriers differed from our DFT code's by a mean 0.004 eV (0.6% of their mean size), and by at most 0.03."], "outcome": "The top is a saddle that was converged on DFT's forces, with a negative curvature along its mode. DFT relaxations from its two sides gave the structures before and after it. Those could stop at 0.05 eV/Å, so either may be a shelf and no true minimum.", "top_above_the_reactants_eV": {"rev-vdW-DF2": 0.19, "r²SCAN+rVV10": 0.25, "optB88-vdW": 0.19, "RPBE": 0.19, "range": "0.06 eV, 29% of their mean size (0.06 eV without RPBE)"}, "reaction_energy_eV": {"rev-vdW-DF2": 0.29, "r²SCAN+rVV10": 0.37, "optB88-vdW": 0.29, "RPBE": 0.28, "range": "0.09 eV, 29% of their mean size (0.08 eV without RPBE)", "signs": "agree"}, "rates": {"about": "By transition-state theory, at kT/h over the highest in free energy of the top and the two sides, with no tunnelling, diffusion or count of equivalent paths. Where two fragments meet, a constant is per site, and is to be multiplied by both coverages. The adsorbate's atoms vibrate harmonically on a rigid slab, with imaginary modes and those under 50 cm⁻¹ raised to that, which understates the entropy of what is loosely bound.", "°C": [200, 300, 400], "forward": {"rev-vdW-DF2_zero_point_change_to_the_top_eV": -0.05, "rev-vdW-DF2_prefactor_over_the_top_at_300_°C_per_s": "1.4e+13", "log10_rate_constant_per_s": {"rev-vdW-DF2": [10.3, 10.9, 11.4], "r²SCAN+rVV10": [9.5, 10.2, 10.8], "optB88-vdW": [10.4, 11.0, 11.4], "RPBE": [10.5, 11.1, 11.5], "range": [1.0, 0.9, 0.7], "range_without_RPBE": [0.9, 0.8, 0.6]}}, "backward": "In every method its free energy only falls, so it's at the theory's ceiling of kT/h, about 1e13 per s."}, "in_rev-vdW-DF2": {"apart": {"SiHCH3*": "Si to 2 Co and 1 Si; H to 1 Co", "SiCH3*": "Si to 2 Co and 2 Si", "H*": "H to 1 Co and 1 Si"}, "along_the_path": {"before": {"eV_against_the_top_on_the_structures_mesh": -0.13, "parting_Si5–H6_Å": 1.76, "bonded": "Si to 2 Co and 1 Si; H to 1 Co"}, "top": {"eV_against_the_top_on_the_structures_mesh": 0.0, "parting_Si5–H6_Å": 2.55, "bonded": "Si to 2 Co and 2 Si; H to 1 Co"}, "after": {"eV_against_the_top_on_the_structures_mesh": -0.01, "parting_Si5–H6_Å": 2.82, "bonded": "Si to 2 Co and 2 Si; H to 1 Co and 1 Si"}}, "at_the_top": {"bonds_to_the_slab_Å": {"Si5–Co(s)": [2.21, 2.25], "Si5–Si(s)": [2.31, 2.91], "H6–Co(s)": [1.53]}, "own_bonds_Å": {"C1–H2": 1.1, "C1–H3": 1.1, "C1–H4": 1.1, "C1–Si5": 1.87}, "bader_charge_e": 0.25, "bader_charges_e": {"C1": -0.73, "H2": 0.04, "H3": 0.04, "H4": 0.04, "Si5": 1.07, "H6": -0.22}, "work_function_eV": {"clean": 4.79, "with_it": 4.38}, "d_band_centre_of_the_bonded_atoms_when_clean_eV": -1.2, "largest_move_of_a_slab_atom_Å": 0.26, "wavenumbers_cm-1": "306i 90 102 122 192 220 301 426 722 742 758 1218 1391 1393 1779 2947 3029 3039", "structure_Å": "C1 0.00 0.00 3.05; H2 -0.47 0.98 3.17; H3 1.06 0.07 3.32; H4 -0.49 -0.73 3.71; Si5 -0.15 -0.58 1.28; H6 0.73 -2.97 1.40; Co(s) -0.13 0.19 -0.84; Si(s) 2.03 -0.73 -0.64; Si(s) -1.91 -1.40 0.03; Co(s) 0.49 -2.30 0.04"}}, "notes": ["In rev-vdW-DF2, r²SCAN+rVV10, optB88-vdW, RPBE the top lies below the reactants or the products, so the barrier is only the rise to the higher of those."], "run_times": ["a search for a fragment's poses with the learned potential PET-MAD (102 atoms): 344 s on 16 vCPUs (AMD EPYC).", "a search for a step's saddles with the learned potential PET-MAD (102 atoms): 1,447 s on 16 vCPUs (AMD EPYC).", "rev-vdW-DF2 search for a saddle and its ends in our DFT code, with the learned potential PET-MAD choosing the steps (102 atoms): 384 s on 16 vCPUs (AMD EPYC).", "rev-vdW-DF2 relaxation of a slab in our DFT code (96 atoms): 26 s on 16 vCPUs (AMD EPYC).", "rev-vdW-DF2 single point on a slab in our DFT code, with a search for lower electronic states, 3 runs (96 to 102 atoms): 18 to 793 s each on 16 vCPUs (AMD EPYC).", "r²SCAN+rVV10 single point on a slab in our DFT code, with a search for lower electronic states, 2 runs (96 to 102 atoms): 173 to 234 s each on 16 vCPUs (AMD EPYC).", "optB88-vdW single point on a slab in our DFT code, with a search for lower electronic states, 2 runs (96 to 102 atoms): 42 to 106 s each on 16 vCPUs (AMD EPYC).", "RPBE single point on a slab in our DFT code, with a search for lower electronic states, 2 runs (96 to 102 atoms): 36 to 64 s each on 16 vCPUs (AMD EPYC, Intel Xeon).", "searches for saddles and their ends with a learned potential, and not DFT (102 atoms): 9 s on one shared H100.", "rev-vdW-DF2 force constants of an adsorbate by finite differences in our DFT code (102 atoms): 1,006 s on 16 vCPUs (AMD EPYC)."]}